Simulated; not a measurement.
{"formula": "NaIn2UI6", "space_group": "R3", "property": "magnetic ordering temperature, exchange couplings and magnons", "method": {"name": "r²SCAN+U (U = 1 eV on uranium) fit to collinear orders' energies, with a classical Monte Carlo", "program": "The DFT code and UppASD 6.0.2", "known_error": "Our tests had too few crystals with such spins to give its error."}, "notes": ["These values belong to the calculated collinear order, which may well not be the real one, and another order would have others.", "The couplings are from the energies of collinear orders, with the relaxed crystal held. 10 runs were made, in cells of up to 40 atoms. The k-meshes have 6 to 16 points.", "The Curie–Weiss temperature is much rougher than an ordering temperature, and can have the wrong sign where couplings compete.", "With the same couplings, quantum spins S would have mean-field and Curie–Weiss temperatures (S + 1)/S times as large as these classical ones.", "With a U the couplings and magnons may still be too strong. Classical spins order too low, which can hide that in the temperature.", "The remaining notes are on the crystal's structure and ground state.", "The ground state's moments on uranium are the spins alone, without the orbital moments that spin–orbit coupling brings. The real moments on uranium, and their order, may be quite different, or they may vanish.", "In our tests on UO₂, CeO₂ and CeF₃, the gap in r²SCAN+U was about 1 to 3 eV too narrow (against the measured gaps in Chen and Kaltsoyannis, J. Phys. Chem. C 126, 11426, 2022; Lukens et al., Chemical Science, 2023; and Itoh et al., Journal of Luminescence, 2009).", "With spin–orbit coupling a gap in r²SCAN+U is usually too narrow, so it needn't be nearer the real one than the gap without.", "r²SCAN+U can choose the wrong magnetic order, or give one to a crystal that really has none."], "caution": "Some of these results are doubtful; see the notes after them.", "values": {"curie_temperature_K": null}, "structure": {"cell": {"a": 8.522, "c": 21.516}, "sites": [["Na", "3a", 0, 0, 0], ["In", "3a", 0, 0, 0.2027], ["In", "3a", 0, 0, 0.7084], ["U", "3a", 0, 0, 0.5051], ["I", "9b", 0.0065, 0.6063, 0.761], ["I", "9b", 0.0223, 0.3979, 0.2625]], "relaxed_in": "r²SCAN+U (U = 1 eV on uranium)", "starting_structure": "a calculated one from the Alexandria database"}, "ground_state": {"method": "r²SCAN+U", "program": "dft", "energy_above_hull_meV_per_atom": 28, "magnetic_order": "ferromagnetic", "kind_of_order_is_decided_in_this_method": false}, "notes_on_the_results": {"notes": ["Because of the f moments of U, none of the figures below is given as a value.", "They are fitted to E = −Σ J e·e over pairs of unit vectors, so a positive J favours parallel spins. There are 2 couplings, out to 8.7 Å, which take in those of longer bonds. The fit misses the energies by 0.00 meV per spin, where those energies span 0.10 meV per spin. The spins are U 3.0 μB, by the orders' net moments. Spin–orbit coupling is left out, and the functional describes the f moments of U badly, so what follows may be far from the truth.", "The chief couplings in meV, each with the first atom's number of such neighbours: U–U +0.01 (6 at 8.52 Å), +0.01 (6 at 8.70 Å).", "All of one atom's couplings add up to: U +0.15 meV.", "In the model this order is stable against every small turn, so no spiral, canting or other order lies lower.", "In a classical Monte Carlo (UppASD) it orders at 0.47 K, against 0.59 K in mean field. The order's stiffness depends on distant couplings, which stand in for all longer ones, so the Monte Carlo's figure is rough. The Curie–Weiss temperature is +0.59 K for these classical spins.", "Magnons, by UppASD's linear spin-wave theory without anisotropy: their band is 0.14 meV wide, and the stiffness D of ħω = Dq² is 1.3 meV Å². That is an exchange stiffness A of 0.00 pJ/m. But the long waves depend too much on distant couplings for that to be given as a value.", "The remaining notes are on the crystal's structure and ground state.", "The magnetic order is undecided, since the lowest states are too close to rank with confidence. The spins lie 8.5 Å or more apart and hardly couple, so they would be paramagnetic at all but the lowest temperatures.", "The gap depends on the order: in r²SCAN+U and on the same k-points, another state, with opposed spins and no net moment, has a gap that is 0.10 eV wider."]}, "run_times": {"this_property": ["r²SCAN+U single point, 8 runs (spin-polarised): from 62 s (20 atoms, 12 k-points) to 6.3 min (40 atoms, 6 k-points) on 16 vCPUs (Intel Xeon), summing to 26 min.", "r²SCAN+U single point, 2 runs (20 atoms, 16 k-points, spin-polarised): 2.8 to 4.0 min each on 4 vCPUs (Intel Xeon).", "UppASD, classical Heisenberg Monte Carlo temperature scan with the model's ground state and spin waves (1 spin and 6 couplings per cell, supercells of some thousands of spins): 15 s on 16 vCPUs (Intel Xeon).", "Together these used 7.4 vCPU-hours."]}}